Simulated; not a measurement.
{"formula": "MnGa2Br8", "space_group": "C2/m", "property": "orbital make-up of the electronic states", "method": {"name": "r²SCAN+U+rVV10 (U = 1.7 eV on Mn), with Löwdin's projections of the states", "program": "our DFT code", "known_error": "In our tests on eleven compounds of Cr to Ni, VASP's U, which acts on other orbitals than our DFT code's, gave the d states 1 to 9 points more of the valence edge, in one made the lowest empty state another band's, and moved the d states' centre up by up to 0.4 eV and the anion's p down by up to 0.6 in the five where those were compared, while another choice of orbitals often changes a share by 10 to 60% of itself."}, "notes": ["Our DFT code projects the states on free atoms' orbitals, made orthogonal by Löwdin's method, and our own script averages over energy, so counts and shares are approximate.", "A shell's centre is the mean energy of the middle 80% of its filled states, over all its element's atoms, and its marks are the means around their 10% and 90% points. Its count includes its share of the bonds, so a formally empty shell has one too.", "Energies are from the valence-band top, and states are counted down to −12 eV, or −17 for Ga 4s, Ga 4p and Br 4p. A shell may have gaps between its marks, so its centre is a mean and needn't be a level. Weight in a distant band can pull a mark far out, and the centre too.", "The U lowers the filled states of the shell that it acts on and raises the empty ones, so these figures depend on its size.", "The shares of the highest filled and the lowest empty state are means over any states that are degenerate with them. Those within 0.3 eV can differ, since a flatter band nearby can outweigh that state.", "The rest of the states lies in shells that aren't named, such as most elements' outer s, or in no orbital, as between the atoms. Most metals' empty p shells aren't projected on, so their neighbours' counts and shares take in part of that weight.", "These states are calculated without spin–orbit coupling, which would split Br 4p.", "The remaining notes are on the crystal's structure and ground state.", "In our tests on five chlorides and bromides, the gap in r²SCAN with a U was up to 1.5 eV too narrow.", "r²SCAN+U+rVV10 can choose the wrong magnetic order, or give one to a crystal that really has none."], "values": {"filled_shells": {"Mn 3d": {"electrons_per_atom": 5.2, "centre_eV": -3.16, "lower_mark_eV": -3.9, "upper_mark_eV": -1.1}, "Ga 4s": {"electrons_per_atom": 1.0, "centre_eV": -7.31, "lower_mark_eV": -14.7, "upper_mark_eV": -5.3}, "Ga 4p": {"electrons_per_atom": 1.6, "centre_eV": null, "lower_mark_eV": null, "upper_mark_eV": -2.0}, "Br 4p": {"electrons_per_atom": 5.3, "centre_eV": -1.7, "lower_mark_eV": -4.0, "upper_mark_eV": -0.4}}, "shares_within_0.3_eV_of_the_valence_band_top_percent": {"Br 4p": 87, "Mn 3d": 12, "the rest": 1}, "shares_within_0.3_eV_of_the_conduction_band_bottom_percent": {"Ga 4s": 42, "Br 4p": 36, "Mn 3d": 9, "Ga 4p": 1, "the rest": 12}, "shares_of_the_highest_filled_state_percent": {"Br 4p": 81, "Mn 3d": 18, "the rest": 1}, "shares_of_the_lowest_empty_state_percent": {"Ga 4s": 43, "Br 4p": 35, "Mn 3d": 6, "the rest": 16}}, "structure": {"cell": {"a": 13.346, "b": 8.036, "c": 6.313, "beta": 92.99}, "sites": [["Mn", "2a", 0, 0, 0], ["Ga", "4i", 0.1782, 0, 0.6227], ["Br", "4i", 0.1747, 0, 0.2501], ["Br", "4i", 0.3428, 0, 0.7417], ["Br", "8j", 0.086, 0.2266, 0.7558]], "relaxed_in": "r²SCAN+U+rVV10 (U = 1.7 eV on Mn)", "starting_structure": "a calculated one, made by putting other elements into a structure from the Materials Project or the Crystallography Open Database and relaxing it with the learned potential PET-OMat"}, "ground_state": {"method": "r²SCAN+U+rVV10", "program": "our DFT code", "energy_above_hull_meV_per_atom": 0, "magnetic_order": "antiferromagnetic"}, "notes_on_the_results": {"notes": ["Part of Ga 4p lies far down, among the s bands, which pull its lower mark down to −14.5 eV, and can pull its centre too, which comes out at −6.38 eV, so neither is given as a value."]}, "run_times": {"this_property": ["Our DFT code, r²SCAN+U+rVV10 single point with density of states (22 atoms, 4×4×4 k-mesh, 8×8×8 k-mesh for the density of states, spin-polarised): 9.8 min on 16 vCPUs (Intel Xeon)."]}}